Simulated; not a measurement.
{"formula": "CuBS2", "space_group": "I-42d", "property": "core-level binding energy in X-ray photoemission", "of": {"line": "B 1s"}, "method": {"name": "HSE06 without the valence electrons' spin–orbit coupling, with a core electron taken out of one atom in a supercell of 64 atoms, and the valence electrons relaxed (ΔSCF)", "program": "dft", "known_error": "In our tests without moments, this calculation in HSE06 missed 25 measured lines of B to Ti by 0.45 eV on average, mostly on the low side."}, "notes": ["The hole leaves the supercell charged. The DFT code adds 0.28 eV for its periodic images, with the electrons' permittivity of 7.6 to 7.9 that it gives in r²SCAN.", "Counted from the valence band's top, an energy tells as much of that top as of the atom's charge, and a spectrum that is counted from the Fermi level would lie higher.", "The energies are the calculation's own, with no measured line to set their scale. In the supercell, the DFT code's search for a lower state of the electrons was off. Satellites, vibrations and surfaces are left out.", "The remaining notes are on the crystal's structure and ground state.", "r²SCAN puts Cu's and Ag's filled d levels too high, so such a compound's gap is typically 0.6 to 1.1 eV too narrow, and can close."], "structure": {"cell": {"a": 4.988, "c": 9.042}, "sites": [["Cu", "4a", 0, 0, 0], ["B", "4b", 0, 0, 0.5], ["S", "8d", 0.303, 0.25, 0.125]], "relaxed_in": "r²SCAN", "starting_structure": "a calculated one from the Materials Project"}, "values": {"binding_energy_from_the_valence_band_top_eV": 189.66, "counted_from": "the valence band's top"}, "ground_state": {"method": "r²SCAN", "program": "dft", "energy_above_hull_meV_per_atom": 0, "magnetic_order": "none"}, "notes_on_the_results": {"notes": ["The same calculation in plain r²SCAN gives 190.48 eV. Part of that difference is the core's own, and alike in all of the element's crystals."]}, "run_times": {"this_property": ["HSE06 single point (8 atoms, 128 k-points): 16 s on 16 vCPUs (AMD EPYC).", "r²SCAN DFPT permittivity and Born charges with their ground state (8 atoms, 200 k-points, further k-points of its own for the field's response): 10 s on 16 vCPUs (AMD EPYC).", "pydefect, image-charge correction: 2 s on 4 vCPUs (AMD EPYC).", "HSE06 ΔSCF core-level binding energy from a ground state and a spin-polarised core-hole run (64 atoms, 16 k-points): 18 min on 32 vCPUs (AMD EPYC).", "r²SCAN single point (8 atoms, 128 k-points): 5 s on 4 vCPUs (AMD EPYC).", "r²SCAN ΔSCF core-level binding energy from a ground state and a spin-polarised core-hole run (64 atoms, 16 k-points): 49 s on 16 vCPUs (AMD EPYC).", "Together these used 9.7 vCPU-hours."]}}